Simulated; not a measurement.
{"material": "amorphous Hf₈₄Si₁₀La₆ oxide", "family": "optical oxide films and glasses", "design": {"base": "Hf", "second": "Si", "second_percent": 10, "third": "La", "third_percent": 6, "fourth": null, "fourth_percent": 0}, "nominal_atomic_percent": {"Hf": 28.28, "La": 2.02, "O": 66.33, "Si": 3.37}, "method": "One cell of this glass, which learned potentials quenched from the melt and DFT then relaxed. One cell's values scatter about the glass's. Springs kept the hot anions from pairing. So fast a quench leaves more disorder than a real glass has, and the composition may really crystallise or unmix. VASP then calculated the cells in r²SCAN+rVV10 at one k-point, without spin. A cell counts as relaxed if no force is over 0.15 eV/Å. A learned potential proposes how the ions follow a strain or a field, and directions in which it slides are pinned. That can leave one cell's modulus a fifth too high. The moduli are Voigt's averages, an upper bound. Neighbours are counted within 1.32 times the cation's usual distance to its three nearest anions, and their means are over the cations. The mean bond length averages each kind of bond's median. The formation energy is from the elements' crystals and molecules, whose runs had their own cutoff and k-meshes, with no correction. The electrons' responses are plain r²SCAN's. The spectrum is of independent electrons on a finer mesh, with the empty bands raised by HSE06's shift. Tauc's line is fitted where α is 30,000 to 200,000 per cm, and no gap is given where it ends well below the cells' lowest transitions. The index is at 633 nm, from ε∞ in a finite field, with that spectrum's dispersion.", "check_against_measurements": {"summary": "Against measurements on dense films and bulk glasses of oxides and oxynitrides, this method's mean error, and its root-mean-square error in a change, were: density 1% low and 5% (45 cases); Young's modulus 18% low and 21% (29 cases); index 1% high and 3% (34 cases); dielectric constant κ 3% low and 37% (76 cases); Tauc gap 13% low and 23% (31 cases, and 1 with no value). Over amorphous materials of all sorts, they were 1% high and 2% for 50 bond lengths, and 1% high and 13% for 53 coordination numbers. No formation energy or thermal conductivity was compared.", "properties": {"density": {"bar": "met", "least_change_taken_as_resolved": "12%"}, "Young's modulus": {"bar": "missed, with an error in a change of 21% (23% among films), against a bar of 11% and 64% for predicting no change", "least_change_taken_as_resolved": "26%"}, "refractive index": {"bar": "missed, with an error in a change of 4.1% among films, against a bar of 3.5% and 19% for predicting no change", "least_change_taken_as_resolved": "7%"}, "dielectric constant κ": {"bar": "missed, with an error in a change of 37% (45% among films), against a bar of 15% and 90% for predicting no change", "least_change_taken_as_resolved": "57%"}, "Tauc gap": {"bar": "missed, with an error in a change of 23%, against a bar of 9% and 39% for predicting no change", "least_change_taken_as_resolved": "26%"}, "mean bond length": {"bar": "missed, with an error in a change of 2.7% among films, against a bar of 2% and 22% for predicting no change", "least_change_taken_as_resolved": "4%"}, "mean coordination number": {"bar": "missed, with an error in a change of 13% (15% among films), against a bar of 10% and 69% for predicting no change", "least_change_taken_as_resolved": "17%"}}}, "atoms_in_the_cell": {"Hf": 28, "La": 2, "O": 65, "Si": 3}, "density_g_per_cm3": 8.725, "youngs_modulus_gpa": 138.497, "mean_coordination": 6.182, "mean_bond_length_angstrom": 2.101, "formation_energy_ev_per_atom": -3.671, "bulk_modulus_gpa": 110.773, "shear_modulus_gpa": 53.614, "failures": [], "structure_from_the_learned_potential": {"cubic_cell_side_angstrom": 10.745, "positions_angstrom": {"Hf": [[5.899, 5.015, 8.478], [1.877, 1.002, 8.277], [1.724, 5.282, 4.206], [3.231, 10.093, 0.269], [7.653, 6.509, 5.002], [1.494, 8.036, 1.781], [7.063, 5.598, 1.497], [3.952, 4.886, 1.098], [5.179, 4.501, 5.023], [2.88, 4.048, 7.849], [10.639, 6.225, 7.536], [0.1, 5.523, 0.682], [8.279, 3.651, 6.24], [4.607, 7.527, 6.688], [2.832, 7.155, 9.502], [8.54, 0.572, 4.554], [10.528, 0.194, 2.009], [9.388, 8.098, 10.059], [0.692, 1.75, 5.451], [9.837, 3.65, 3.118], [5.719, 9.962, 5.105], [5.959, 8.963, 9.209], [4.265, 7.484, 3.309], [8.84, 3.954, 9.55], [7.436, 8.751, 2.135], [8.661, 9.08, 6.931], [1.386, 2.434, 0.339], [6.408, 2.505, 2.796]], "La": [[5.965, 1.488, 7.58], [1.294, 8.879, 5.327]], "O": [[3.931, 8.736, 5.078], [5.663, 7.058, 8.366], [7.382, 3.427, 8.149], [10.398, 7.511, 1.042], [9.573, 10.199, 0.067], [9.13, 10.656, 8.203], [6.185, 0.349, 9.535], [8.971, 4.807, 4.729], [6.59, 4.599, 3.454], [2.509, 2.696, 9.391], [4.508, 0.829, 5.725], [6.825, 5.296, 6.47], [9.158, 7.074, 6.288], [4.755, 3.369, 8.248], [9.623, 4.462, 7.667], [8.305, 2.419, 3.482], [7.162, 5.043, 10.117], [1.633, 0.457, 1.004], [3.498, 3.363, 5.722], [8.741, 10.121, 2.748], [6.471, 2.935, 5.616], [10.558, 2.267, 1.697], [3.365, 8.82, 1.945], [4.288, 8.432, 10.17], [7.805, 6.944, 3.039], [2.135, 7.258, 3.586], [5.409, 6.587, 4.838], [9.384, 1.985, 5.949], [9.768, 6.082, 9.694], [1.279, 0.104, 6.6], [1.518, 2.702, 7.093], [5.171, 6.519, 1.71], [0.381, 5.339, 2.704], [5.352, 9.46, 7.356], [2.089, 6.215, 0.703], [4.558, 0.711, 0.903], [6.456, 9.645, 0.626], [1.095, 6.22, 5.85], [1.748, 8.612, 10.511], [8.965, 4.643, 1.424], [3.302, 0.016, 9.115], [0.704, 9.426, 2.947], [4.188, 5.469, 6.863], [10.413, 8.146, 8.225], [9.745, 9.737, 5.41], [2.345, 1.299, 4.365], [4.088, 5.406, 9.841], [5.664, 3.914, 1.273], [0.382, 1.054, 9.522], [7.022, 1.52, 1.168], [7.784, 7.44, 0.574], [5.818, 8.856, 3.309], [0.686, 3.548, 4.444], [6.545, 0.584, 3.822], [3.652, 5.247, 3.52], [2.499, 3.59, 1.42], [2.889, 7.867, 7.614], [8.797, 1.986, 9.878], [7.384, 0.002, 6.17], [7.843, 8.457, 8.818], [4.605, 2.64, 3.676], [10.46, 1.001, 3.85], [7.034, 8.346, 5.712], [1.669, 5.61, 8.513], [0.101, 3.846, 10.324]], "Si": [[3.713, 1.951, 4.841], [9.541, 0.596, 9.568], [6.079, 0.493, 0.418]]}}, "structure_relaxed_by_dft": {"cubic_cell_side_angstrom": 10.679, "positions_angstrom": {"Hf": [[5.812, 4.964, 8.429], [1.995, 0.95, 8.236], [1.76, 5.051, 4.229], [3.285, 10.051, 0.357], [7.678, 6.481, 4.965], [1.465, 8.002, 1.848], [7.031, 5.55, 1.46], [3.902, 4.879, 1.101], [5.135, 4.484, 4.961], [2.761, 4.04, 7.702], [10.572, 6.169, 7.517], [0.085, 5.459, 0.74], [8.191, 3.652, 6.229], [4.592, 7.474, 6.661], [2.791, 7.132, 9.486], [8.379, 0.656, 4.465], [10.464, 0.2, 1.977], [9.354, 8.052, 9.99], [0.56, 1.472, 5.494], [9.831, 3.437, 3.145], [5.629, 9.917, 5.07], [5.96, 8.886, 9.176], [4.232, 7.401, 3.293], [8.773, 3.958, 9.543], [7.382, 8.685, 2.135], [8.663, 9.113, 6.834], [1.395, 2.422, 0.294], [6.266, 2.493, 2.695]], "La": [[5.874, 1.471, 7.559], [1.32, 8.65, 5.43]], "O": [[3.875, 8.659, 5.059], [5.652, 7.014, 8.327], [7.279, 3.405, 8.146], [10.327, 7.453, 1.082], [9.529, 10.148, 0.073], [9.131, 10.628, 8.127], [6.284, 0.337, 9.471], [8.906, 4.772, 4.709], [6.488, 4.567, 3.39], [2.495, 2.719, 9.283], [4.382, 0.884, 5.702], [6.826, 5.329, 6.459], [9.29, 7.173, 6.099], [4.635, 3.343, 8.083], [9.522, 4.454, 7.642], [8.107, 2.478, 3.492], [7.082, 5.053, 10.055], [1.674, 0.465, 1.036], [3.283, 3.469, 5.527], [8.676, 10.05, 2.772], [6.358, 2.95, 5.616], [10.452, 2.233, 1.539], [3.346, 8.778, 1.997], [4.267, 8.37, 10.133], [7.774, 6.881, 2.995], [2.078, 7.125, 3.605], [5.403, 6.563, 4.817], [9.254, 1.991, 5.922], [9.715, 6.06, 9.636], [1.439, 10.639, 6.62], [1.485, 2.555, 6.999], [5.157, 6.503, 1.673], [0.397, 5.13, 2.724], [5.332, 9.402, 7.307], [2.088, 6.2, 0.743], [4.63, 0.783, 0.946], [6.392, 9.574, 0.632], [1.169, 5.978, 5.89], [1.741, 8.611, 10.5], [8.898, 4.572, 1.356], [3.459, 0.076, 9.145], [0.692, 9.415, 3.001], [4.157, 5.438, 6.799], [10.42, 8.107, 8.17], [9.845, 10.007, 5.444], [2.211, 1.235, 4.314], [4.059, 5.395, 9.778], [5.605, 3.869, 1.196], [0.469, 0.987, 9.456], [7.116, 1.506, 1.151], [7.73, 7.419, 0.526], [5.773, 8.792, 3.303], [0.644, 3.397, 4.532], [6.403, 0.596, 3.763], [3.668, 5.22, 3.419], [2.461, 3.568, 1.435], [2.855, 7.819, 7.568], [8.815, 1.996, 9.801], [7.31, 0.038, 6.107], [7.851, 8.436, 8.685], [4.495, 2.617, 3.631], [10.252, 1.242, 3.7], [7.07, 8.349, 5.619], [1.638, 5.588, 8.497], [0.138, 3.859, 10.222]], "Si": [[3.552, 1.955, 4.771], [9.545, 0.607, 9.5], [6.136, 0.509, 0.408]]}}, "run_times": ["melt and quench on the learned potential PET-MAD-S 1.6 (with VASP's single points, to correct its pressure), 6 runs (98 to 101 atoms): 5,110 to 6,016 s each on 4 vCPUs (AMD EPYC).", "r²SCAN+rVV10 relaxation in VASP, 6 runs (98 to 101 atoms): 539 to 3,450 s each on 16 vCPUs (AMD EPYC, Intel Xeon).", "r²SCAN response to a field in VASP, 4 runs (98 to 101 atoms): 2,064 to 3,236 s each on 16 vCPUs (AMD EPYC).", "r²SCAN+rVV10 force constants in VASP, 4 runs (98 to 101 atoms): 621 to 911 s each on 16 vCPUs (AMD EPYC, Intel Xeon).", "r²SCAN+rVV10 elastic constants in VASP, 6 runs (98 to 101 atoms): 1,105 to 1,904 s each on 16 vCPUs (AMD EPYC).", "HSE06 levels in VASP, 4 runs (98 to 101 atoms): 326 to 428 s each on 16 vCPUs (AMD EPYC).", "r²SCAN optical spectrum in VASP, 4 runs (98 to 101 atoms): 695 to 950 s each on 16 vCPUs (AMD EPYC, Intel Xeon)."]}